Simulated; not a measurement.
{"formula": "Th2Re2Si2C", "space_group": "C2/m", "property": "orbital make-up of the electronic states", "method": {"name": "r²SCAN, with Löwdin's projections of the states", "program": "our DFT code", "known_error": "In our tests on 61 crystals, our DFT code and VASP agreed within 0.05 eV on a centre and 1 point on a share nine times in ten, but another choice of orbitals often changes a share by 10 to 60% of itself, and typically moves a centre by 0.1 eV, or by 0.3 for an early metal's d and 0.7 for a metal's p."}, "notes": ["Our DFT code projects the states on free atoms' orbitals, made orthogonal by Löwdin's method, and our own script averages over energy, so counts and shares are approximate.", "A shell's centre is the mean energy of the middle 80% of its filled states, over all its element's atoms, and its marks are the means around their 10% and 90% points. Its count includes its share of the bonds, so a formally empty shell has one too.", "Energies are from the Fermi level, and states are counted down to −12 eV, or −17 for Th 6d, Si 3p and C 2p. A shell may have gaps between its marks, so its centre is a mean and needn't be a level. Weight in a distant band can pull a mark far out, and the centre too.", "Densities of states are of both spins, and are converged to about 5%, except beside narrow peaks and in dips. Those at the Fermi level are averaged over about 0.1 eV, so beside a steep edge they take in its tail.", "The rest of the states lies in shells that aren't named, such as most elements' outer s, or in no orbital, as between the atoms. Most metals' empty p shells aren't projected on, so their neighbours' counts and shares take in part of that weight.", "The d shell of Th is wide enough to take in part of the neighbours' states, so its weight in the filled states and at the Fermi level can be too high.", "The f shell of Th is empty in the free atom, so its count is mixed in from other states, and its weight in the filled states and at the Fermi level depends much on the projection.", "These states are calculated without spin–orbit coupling, which would split Re 5d, Th 5f and Th 6d."], "values": {"filled_shells": {"Th 6d": {"electrons_per_atom": 2.8, "centre_eV": -2.83, "lower_mark_eV": null, "upper_mark_eV": -0.6}, "Th 5f": {"electrons_per_atom": 0.5, "centre_eV": -2.09, "lower_mark_eV": -5.8, "upper_mark_eV": -0.4}, "Re 5d": {"electrons_per_atom": 6.0, "centre_eV": -2.93, "lower_mark_eV": -6.1, "upper_mark_eV": -0.8}, "Si 3p": {"electrons_per_atom": 2.7, "centre_eV": -3.46, "lower_mark_eV": -5.7, "upper_mark_eV": -1.5}, "C 2p": {"electrons_per_atom": 3.0, "centre_eV": -4.34, "lower_mark_eV": -5.7, "upper_mark_eV": -2.1}}, "states_at_the_fermi_level_per_eV_per_atom": 0.27, "mean_states_per_eV_per_atom_in_ranges_from_the_fermi_level": {"−1.5 to 0 eV": 0.64, "−0.3 to 0 eV": 0.24, "0 to 0.3 eV": 0.34, "0 to 1.5 eV": 0.54}, "shares_at_the_fermi_level_percent": {"Th 6d": 35, "Re 5d": 34, "Th 5f": 12, "Si 3p": 9, "C 2p": 3, "the rest": 8}, "states_at_the_fermi_level_per_eV_per_atom_of_its_element": {"Th 6d": 0.33, "Th 5f": 0.12, "Re 5d": 0.32, "Si 3p": 0.084, "C 2p": 0.052}}, "structure": {"cell": {"a": 11.156, "b": 4.236, "c": 7.018, "beta": 128.49}, "sites": [["Th", "4i", 0.4381, 0, 0.1736], ["Re", "4i", 0.2065, 0, 0.3075], ["Si", "4i", 0.1608, 0, 0.6076], ["C", "2a", 0, 0, 0]], "relaxed_in": "r²SCAN", "starting_structure": "a calculated one from the Open Quantum Materials Database"}, "ground_state": {"method": "r²SCAN", "program": "our DFT code", "energy_above_hull_meV_per_atom": 0, "magnetic_order": "none"}, "notes_on_the_results": {"notes": ["Part of Th 6d lies far down, among the s bands, which pull its lower mark down to −7.9 eV, so that isn't given as a value.", "Within 1.5 eV of the Fermi level the density of states, per eV and atom and averaged over about 0.1 eV, is highest (0.93) at −1.20 eV. It stays above half of that from −1.83 to −0.33 eV, which reaches beyond those 1.5 eV. Within 1.5 eV of the Fermi level it is lowest (0.23) at −0.10 eV."]}, "run_times": {"this_property": ["Our DFT code, r²SCAN single point with density of states (7 atoms, 10×10×10 k-mesh, 18×18×18 k-mesh for the density of states): 57 s on 16 vCPUs (AMD EPYC)."]}}